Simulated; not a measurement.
{"formula": "Cs3NaTh2S6", "space_group": "C2/m", "property": "effective masses", "method": {"name": "r²SCAN+rVV10 without spin–orbit coupling or phonons, as the bare bands' conductivity masses, averaged over each edge's carriers at 300 K", "program": "The DFT code and BoltzTraP2 26.3.1", "known_error": "We have no test on the bands of thorium, whose masses depend strongly on the functional."}, "notes": ["A carrier's mass is the harmonic mean over directions.", "The distance to the next band is the least at one k-point, among the states within 0.1 eV of the edge.", "In reality an actinide's 5f bands are much changed by spin–orbit coupling and by correlation, which are left out, so the figures for any edge that is made of them are only a rough guide.", "Coordinates of k are in the reciprocal axes of the conventional cell.", "The remaining notes are on the crystal's structure and ground state.", "The gap in r²SCAN+rVV10 is typically 20 to 30% too narrow, by our tests."], "caution": "Some of these results are doubtful; see the notes after them.", "values": {"electron_mass_mₑ": 0.76, "electron_masses_by_direction_mₑ": {"at 10° from a": 0.63, "along b": 0.78, "at 10° from the normal to the ab plane": 0.93}, "electron_density_of_states_mass_mₑ": 1.5, "effective_density_of_conduction_states_at_300_K_per_cm3": 4.4e+19, "conduction_bottom_at": "zone-boundary point k = (0.5, 0.5, −0.5)", "distance_to_the_next_conduction_band_eV": 0.27, "hole_mass_mₑ": 2.8, "hole_masses_by_direction_mₑ": {"along b": 2.3, "along [101]": 2.9, "at 8° from [10−1]": 3.6}, "hole_density_of_states_mass_mₑ": 7.6, "effective_density_of_valence_states_at_300_K_per_cm3": 5.3e+20, "valence_top_at": "near k = (0.01, 1, −0.3)", "distance_to_the_next_valence_band_eV": 0.0}, "structure": {"cell": {"a": 7.321, "b": 12.69, "c": 8.373, "beta": 106.66}, "sites": [["Cs", "2a", 0, 0, 0], ["Cs", "4g", 0, 0.3442, 0], ["Na", "2d", 0, 0.5, 0.5], ["Th", "4h", 0, 0.1673, 0.5], ["S", "4i", 0.2068, 0, 0.6841], ["S", "8j", 0.2425, 0.3207, 0.6911]], "relaxed_in": "r²SCAN+rVV10", "starting_structure": "a calculated one from the Alexandria database"}, "ground_state": {"method": "r²SCAN+rVV10", "program": "dft", "energy_above_hull_meV_per_atom": 0, "magnetic_order": "none"}, "notes_on_the_results": {"notes": ["HSE06 puts the valence top at zone-boundary point k = (0.5, 0.5, 0), so the holes' masses may differ from these."]}, "run_times": {"this_property": ["r²SCAN+rVV10 single point with band energies, 5 runs (12 atoms, 30 k-points): from 7 s (bands at 55 k-points) to 36 s (bands at 275 k-points) on 16 vCPUs, summing to 1.8 min.", "r²SCAN+rVV10 single point with band energies (12 atoms, 30 k-points, bands at 1 k-point): 15 s on 4 vCPUs (Intel Xeon).", "BoltzTraP2, band interpolation and Boltzmann transport (12 atoms, 11 bands, 552 irreducible k-points): 8 s on 4 vCPUs (AMD EPYC).", "Together these used 30 vCPU-minutes."]}}